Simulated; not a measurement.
{"series": "Core levels after adsorption of compounds of Al on amorphous Si₃N₄ with 4.3 NH₂ and 4.3 NH per nm²", "what_changes": "the ligands", "about": "These values are gathered from the members' own records, and the series may have further members that aren't given here. A pair of members is compared in the methods that have both. The methods disagree on it if two put it in opposite orders, each by more than any stated margin, and it's otherwise too close to tell if one is within that margin. Signs are counted likewise. A percentage is null where the mean size is within the margin. Agreement between methods doesn't show that they're right.", "quantities": [{"quantity": "Al 2p3/2 binding energy from the clean face's vacuum level, in eV", "methods_and_checks": ["Plane-wave PAW DFT in VASP 6.6.1, as the difference of total energies with and without a core hole, corrected on a surface for the hole's periodic images. Each functional takes the same structure, which r²SCAN+rVV10 in our DFT code relaxed, mostly from a learned potential's proposal. Each element's binding energies are tied to one measured line, so the functionals' agreement on their size shows little, and it's their changes between members that test them. The runs have a frozen core, and on our test molecules r²SCAN's 2p shifts of Al, Si, P and S were on average 6 to 7% larger than all-electron PySCF's, by up to 0.6 eV, and some metals' were off by as large a share or more. A small shift whose initial- and final-state parts nearly cancel can be off by a larger one. A member with unlike atoms of an element gives the sort that its note names. Unless the quantity names an element, that atom can be of another element from one member to the next, as the one that binds comes first. Outside metals each face has its own zero, its vacuum level, so a change of binding energy between faces includes that of their potentials, and spectra wouldn't show it as it stands. Members can differ in their site and coverage, and their own records have the known errors."], "members": [{"member": "AlCl3", "note": "2p3/2 of Al in AlCl3, bonded to 3 Cl, and to N of the surface; its sort is unchecked against measurements", "r²SCAN": 78.8, "HSE06": 78.75, "PBEsol": 78.56}, {"member": "AlMe2Cl", "note": "2p3/2 of Al in AlMe2Cl, bonded to 2 C and Cl, and to N of the surface; its sort is unchecked against measurements", "r²SCAN": 77.02, "HSE06": 76.95, "PBEsol": 76.9}, {"member": "AlMe3", "note": "2p3/2 of Al in AlMe3, bonded to 3 C, and to N of the surface; its sort is unchecked against measurements", "r²SCAN": 76.28, "HSE06": 76.2, "PBEsol": 76.2}, {"member": "AlMe2(OiPr)", "note": "2p3/2 of Al in AlMe2(OiPr), bonded to O and 2 C, and to N of the surface; its sort is unchecked against measurements", "r²SCAN": 76.85, "HSE06": 76.77, "PBEsol": 76.74}, {"member": "AlEt3", "note": "2p3/2 of Al in AlEt3, bonded to 3 C, and to N of the surface; its sort is unchecked against measurements", "r²SCAN": 75.72, "HSE06": 75.65, "PBEsol": 75.65}], "agreement": {"margin": 0.1, "all methods": {"on_each_member's_sign": {"agree": 5, "disagree": 0}, "on_each_pair's_order": {"agree": 10, "disagree": 0}}, "HSE06 against r²SCAN": {"on_each_member's_sign": {"agree": 5, "disagree": 0}, "on_each_pair's_order": {"agree": 10, "disagree": 0}, "mean_difference": -0.07, "mean_absolute_difference_as_percent_of_the_mean_size": 0.1, "mean_absolute_difference_in_changes_between_members_as_percent_of_their_mean_size": 1.0}, "PBEsol against r²SCAN": {"on_each_member's_sign": {"agree": 5, "disagree": 0}, "on_each_pair's_order": {"agree": 10, "disagree": 0}, "mean_difference": -0.124, "mean_absolute_difference_as_percent_of_the_mean_size": 0.2, "mean_absolute_difference_in_changes_between_members_as_percent_of_their_mean_size": 5.5}}}, {"quantity": "shift of the named atom's line from the free molecule's, in eV", "methods_and_checks": ["Plane-wave PAW DFT in VASP 6.6.1, as the difference of total energies with and without a core hole, corrected on a surface for the hole's periodic images. Each functional takes the same structure, which r²SCAN+rVV10 in our DFT code relaxed, mostly from a learned potential's proposal. Each element's binding energies are tied to one measured line, so the functionals' agreement on their size shows little, and it's their changes between members that test them. The runs have a frozen core, and on our test molecules r²SCAN's 2p shifts of Al, Si, P and S were on average 6 to 7% larger than all-electron PySCF's, by up to 0.6 eV, and some metals' were off by as large a share or more. A small shift whose initial- and final-state parts nearly cancel can be off by a larger one. A member with unlike atoms of an element gives the sort that its note names. Unless the quantity names an element, that atom can be of another element from one member to the next, as the one that binds comes first. Outside metals each face has its own zero, its vacuum level, so a change of binding energy between faces includes that of their potentials, and spectra wouldn't show it as it stands. Members can differ in their site and coverage, and their own records have the known errors."], "members": [{"member": "AlCl3", "note": "2p3/2 of Al in AlCl3, bonded to 3 Cl, and to N of the surface; counted from free AlCl3's Al bonded to 3 Cl; its sort is unchecked against measurements", "r²SCAN": -3.84, "HSE06": -3.89, "PBEsol": -3.85}, {"member": "AlMe2Cl", "note": "2p3/2 of Al in AlMe2Cl, bonded to 2 C and Cl, and to N of the surface; counted from free AlMe2Cl's Al bonded to 2 C and Cl; its sort is unchecked against measurements", "r²SCAN": -3.44, "HSE06": -3.48, "PBEsol": -3.46}, {"member": "AlMe3", "note": "2p3/2 of Al in AlMe3, bonded to 3 C, and to N of the surface; counted from free AlMe3's Al bonded to 3 C; its sort is unchecked against measurements", "r²SCAN": -3.06, "HSE06": -3.11, "PBEsol": -3.12}, {"member": "AlMe2(OiPr)", "note": "2p3/2 of Al in AlMe2(OiPr), bonded to O and 2 C, and to N of the surface; counted from free AlMe2(OiPr)'s Al bonded to O and 2 C; its sort is unchecked against measurements", "r²SCAN": -2.59, "HSE06": -2.66, "PBEsol": -2.64}, {"member": "AlEt3", "note": "2p3/2 of Al in AlEt3, bonded to 3 C, and to N of the surface; counted from free AlEt3's Al bonded to 3 C; its sort is unchecked against measurements", "r²SCAN": -3.19, "HSE06": -3.23, "PBEsol": -3.22}], "agreement": {"margin": 0.1, "all methods": {"on_each_member's_sign": {"agree": 5, "disagree": 0}, "on_each_pair's_order": {"agree": 9, "disagree": 0, "too_close_to_tell": 1}}, "HSE06 against r²SCAN": {"on_each_member's_sign": {"agree": 5, "disagree": 0}, "on_each_pair's_order": {"agree": 10, "disagree": 0}, "mean_difference": -0.05, "mean_absolute_difference_as_percent_of_the_mean_size": 1.6, "mean_absolute_difference_in_changes_between_members_as_percent_of_their_mean_size": 2.4}, "PBEsol against r²SCAN": {"on_each_member's_sign": {"agree": 5, "disagree": 0}, "on_each_pair's_order": {"agree": 9, "disagree": 0, "too_close_to_tell": 1}, "mean_difference": -0.034, "mean_absolute_difference_as_percent_of_the_mean_size": 1.1, "mean_absolute_difference_in_changes_between_members_as_percent_of_their_mean_size": 4.5}}}, {"quantity": "Cl 2p3/2 binding energy from the clean face's vacuum level, in eV", "methods_and_checks": ["Plane-wave PAW DFT in VASP 6.6.1, as the difference of total energies with and without a core hole, corrected on a surface for the hole's periodic images. Each functional takes the same structure, which r²SCAN+rVV10 in our DFT code relaxed, mostly from a learned potential's proposal. Each element's binding energies are tied to one measured line, so the functionals' agreement on their size shows little, and it's their changes between members that test them. The runs have a frozen core, and on our test molecules r²SCAN's 2p shifts of Al, Si, P and S were on average 6 to 7% larger than all-electron PySCF's, by up to 0.6 eV, and some metals' were off by as large a share or more. A small shift whose initial- and final-state parts nearly cancel can be off by a larger one. A member with unlike atoms of an element gives the sort that its note names. Unless the quantity names an element, that atom can be of another element from one member to the next, as the one that binds comes first. Outside metals each face has its own zero, its vacuum level, so a change of binding energy between faces includes that of their potentials, and spectra wouldn't show it as it stands. Members can differ in their site and coverage, and their own records have the known errors."], "members": [{"member": "AlCl3", "note": "2p3/2 of Cl in AlCl3, bonded to Al; its sort is unchecked against measurements", "r²SCAN": 203.01, "HSE06": 202.98, "PBEsol": 203.03}, {"member": "AlMe2Cl", "note": "2p3/2 of Cl in AlMe2Cl, bonded to Al; its sort is unchecked against measurements", "r²SCAN": 202.74, "HSE06": 202.7, "PBEsol": 202.76}], "agreement": {"margin": 0.1, "all methods": {"on_each_member's_sign": {"agree": 2, "disagree": 0}, "on_each_pair's_order": {"agree": 1, "disagree": 0}}, "HSE06 against r²SCAN": {"on_each_member's_sign": {"agree": 2, "disagree": 0}, "on_each_pair's_order": {"agree": 1, "disagree": 0}, "mean_difference": -0.035, "mean_absolute_difference_as_percent_of_the_mean_size": 0.0, "mean_absolute_difference_in_changes_between_members_as_percent_of_their_mean_size": 3.7}, "PBEsol against r²SCAN": {"on_each_member's_sign": {"agree": 2, "disagree": 0}, "on_each_pair's_order": {"agree": 1, "disagree": 0}, "mean_difference": 0.02, "mean_absolute_difference_as_percent_of_the_mean_size": 0.0, "mean_absolute_difference_in_changes_between_members_as_percent_of_their_mean_size": 0.0}}}, {"quantity": "shift from the substrate's own line, of a surface atom that the species has changed, in eV", "methods_and_checks": ["Plane-wave PAW DFT in VASP 6.6.1, as the difference of total energies with and without a core hole, corrected on a surface for the hole's periodic images. Each functional takes the same structure, which r²SCAN+rVV10 in our DFT code relaxed, mostly from a learned potential's proposal. Each element's binding energies are tied to one measured line, so the functionals' agreement on their size shows little, and it's their changes between members that test them. The runs have a frozen core, and on our test molecules r²SCAN's 2p shifts of Al, Si, P and S were on average 6 to 7% larger than all-electron PySCF's, by up to 0.6 eV, and some metals' were off by as large a share or more. A small shift whose initial- and final-state parts nearly cancel can be off by a larger one. A member with unlike atoms of an element gives the sort that its note names. Unless the quantity names an element, that atom can be of another element from one member to the next, as the one that binds comes first. Outside metals each face has its own zero, its vacuum level, so a change of binding energy between faces includes that of their potentials, and spectra wouldn't show it as it stands. Members can differ in their site and coverage, and their own records have the known errors."], "members": [{"member": "AlCl3", "note": "1s of surface N bonded to H and 2 Si, and to Al of the species; its sort is unchecked against measurements", "r²SCAN": 1.43, "HSE06": 1.46, "PBEsol": 1.32}, {"member": "AlMe2Cl", "note": "1s of surface N bonded to H and 2 Si, and to Al of the species; its sort is unchecked against measurements", "r²SCAN": 1.2, "HSE06": 1.21, "PBEsol": 1.09}, {"member": "AlMe3", "note": "1s of surface N bonded to 2 H and Si, and to Al of the species; its sort is unchecked against measurements", "r²SCAN": 2.28, "HSE06": 2.26, "PBEsol": 2.06}, {"member": "AlMe2(OiPr)", "note": "1s of surface N bonded to 2 H and Si, and to Al of the species; its sort is unchecked against measurements", "r²SCAN": 2.41, "HSE06": 2.39, "PBEsol": 2.19}, {"member": "AlEt3", "note": "1s of surface N bonded to H and 2 Si, and to Al of the species; its sort is unchecked against measurements", "r²SCAN": 0.97, "HSE06": 0.97, "PBEsol": 0.87}], "agreement": {"margin": 0.1, "all methods": {"on_each_member's_sign": {"agree": 5, "disagree": 0}, "on_each_pair's_order": {"agree": 10, "disagree": 0}}, "HSE06 against r²SCAN": {"on_each_member's_sign": {"agree": 5, "disagree": 0}, "on_each_pair's_order": {"agree": 10, "disagree": 0}, "mean_difference": 0.0, "mean_absolute_difference_as_percent_of_the_mean_size": 1.0, "mean_absolute_difference_in_changes_between_members_as_percent_of_their_mean_size": 3.3}, "PBEsol against r²SCAN": {"on_each_member's_sign": {"agree": 5, "disagree": 0}, "on_each_pair's_order": {"agree": 10, "disagree": 0}, "mean_difference": -0.152, "mean_absolute_difference_as_percent_of_the_mean_size": 9.2, "mean_absolute_difference_in_changes_between_members_as_percent_of_their_mean_size": 8.8}}}, {"quantity": "C 1s binding energy from the clean face's vacuum level, in eV", "methods_and_checks": ["Plane-wave PAW DFT in VASP 6.6.1, as the difference of total energies with and without a core hole, corrected on a surface for the hole's periodic images. Each functional takes the same structure, which r²SCAN+rVV10 in our DFT code relaxed, mostly from a learned potential's proposal. Each element's binding energies are tied to one measured line, so the functionals' agreement on their size shows little, and it's their changes between members that test them. The runs have a frozen core, and on our test molecules r²SCAN's 2p shifts of Al, Si, P and S were on average 6 to 7% larger than all-electron PySCF's, by up to 0.6 eV, and some metals' were off by as large a share or more. A small shift whose initial- and final-state parts nearly cancel can be off by a larger one. A member with unlike atoms of an element gives the sort that its note names. Unless the quantity names an element, that atom can be of another element from one member to the next, as the one that binds comes first. Outside metals each face has its own zero, its vacuum level, so a change of binding energy between faces includes that of their potentials, and spectra wouldn't show it as it stands. Members can differ in their site and coverage, and their own records have the known errors."], "members": [{"member": "AlMe2Cl", "note": "1s of C in AlMe2Cl, bonded to 3 H and Al; its sort is unchecked against measurements", "r²SCAN": 287.07, "HSE06": 287.1, "PBEsol": 287.15}, {"member": "AlMe3", "note": "1s of C in AlMe3, bonded to 3 H and Al; its sort is unchecked against measurements", "r²SCAN": 287.02, "HSE06": 287.02, "PBEsol": 287.07}, {"member": "AlMe2(OiPr)", "note": "1s of C in AlMe2(OiPr), bonded to 3 H and Al; its sort is unchecked against measurements", "r²SCAN": 287.43, "HSE06": 287.45, "PBEsol": 287.51}, {"member": "AlEt3", "note": "1s of C in AlEt3, bonded to 2 H, C and Al; its sort is unchecked against measurements", "r²SCAN": 286.88, "HSE06": 286.91, "PBEsol": 287.0}], "agreement": {"margin": 0.1, "all methods": {"on_each_member's_sign": {"agree": 4, "disagree": 0}, "on_each_pair's_order": {"agree": 4, "disagree": 0, "too_close_to_tell": 2}}, "HSE06 against r²SCAN": {"on_each_member's_sign": {"agree": 4, "disagree": 0}, "on_each_pair's_order": {"agree": 5, "disagree": 0, "too_close_to_tell": 1}, "mean_difference": 0.02, "mean_absolute_difference_as_percent_of_the_mean_size": 0.0, "mean_absolute_difference_in_changes_between_members_as_percent_of_their_mean_size": 5.9}, "PBEsol against r²SCAN": {"on_each_member's_sign": {"agree": 4, "disagree": 0}, "on_each_pair's_order": {"agree": 4, "disagree": 0, "too_close_to_tell": 2}, "mean_difference": 0.0825, "mean_absolute_difference_as_percent_of_the_mean_size": 0.0, "mean_absolute_difference_in_changes_between_members_as_percent_of_their_mean_size": 12.4}}}]}